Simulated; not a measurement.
{"formula": "GeP", "space_group": "P-3m1", "property": "band gap", "method": {"name": "HSE06, without phonons or spin–orbit coupling, but for the values that name the coupling", "program": "dft", "known_error": "In our tests on 27 semiconductors to which it gave under 1 eV, HSE06 missed the measured gap by 0.2 eV on average."}, "notes": ["The change that spin–orbit coupling makes to the gap is from HSE06 made self-consistent with it."], "caution": "The crystal's structure or ground state is in some doubt; see the notes after the results.", "structure": {"cell": {"a": 3.635, "c": 7.636}, "sites": [["Ge", "2c", 0, 0, 0.1602], ["P", "2d", "1/3", "2/3", 0.2962]], "relaxed_in": "r²SCAN+rVV10", "starting_structure": "a calculated one from the Alexandria database"}, "values": {"band_gap_eV": 0.36, "gap_type": "indirect", "valence_top_at": "A", "conduction_bottom_at": "L", "least_direct_gap_eV": 1.34, "least_direct_gap_at": "A", "band_gap_with_spin_orbit_eV": 0.36, "least_direct_gap_with_spin_orbit_eV": 1.33}, "measured": ["Measured on GeP (C2/m): band gap 0.9 eV."], "ground_state": {"method": "r²SCAN+rVV10", "program": "dft", "energy_above_hull_meV_per_atom": 22, "band_gap_eV": 0.0, "magnetic_order": "none"}, "notes_on_the_results": {"notes": ["The remaining notes are on the crystal's structure and ground state.", "The crystal lies 22 meV per atom above another structure of this formula, a measured one (COD 1562070) in space group C2/m.", "The ground state's bands, in r²SCAN+rVV10, touch or overlap only slightly, and that functional can close a real gap."]}, "run_times": {"this_property": ["HSE06 single point with band energies (4 atoms, 243 k-points, bands at 4 k-points): 12 s on 16 vCPUs (AMD EPYC).", "r²SCAN+SOC single point with band energies (4 atoms, 196 k-points, with a search for the band edges over many further k-points): 5 s on 16 vCPUs (AMD EPYC).", "HSE06+SOC single point with band energies (4 atoms, 243 k-points, bands at 2 k-points): 69 s on 16 vCPUs (AMD EPYC).", "r²SCAN single point, 2 runs (4 atoms): 4 s (144 k-points) and 5 s (500 k-points) on 4 vCPUs.", "r²SCAN single point with band energies, 2 runs (4 atoms, 300 k-points): 4 s (bands at 9 k-points) and 8 s (bands at 193 k-points) on 4 vCPUs (Intel Xeon).", "r²SCAN single point with band energies (4 atoms, 300 k-points, bands at 986 k-points): 8 s on 16 vCPUs (AMD EPYC).", "Together these used 26 vCPU-minutes."]}}